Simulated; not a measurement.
{"formula": "Ce2FeIr3Si4", "space_group": "P-4m2", "property": "magnetic ground state among collinear orders", "method": {"name": "r²SCAN", "program": "dft", "known_error": "On compounds of Ce, Yb and the actinides in our tests, it told rightly whether a magnet has a net moment or is an antiferromagnet in 29 of 41, and gave moments to 30 of 43 that have no magnetic order. Its competing phases and elements may have used any of our builds. Put on one zero, their energies agreed within 0.13 meV per atom in nine of ten, but about one magnetic run in fifty ended in another state."}, "notes": ["The moments are spins alone, and a site's is that within a sphere whose radius is about 0.4 of its atom's shortest bond.", "The values with spin–orbit coupling rest on a further run, with no atom moved and the spins started along c. All the others leave it out. A small change in Ce's spin doesn't show that the coupling matters little.", "r²SCAN leaves the 4f electron of trivalent Ce at the Fermi level, which can make an insulator a metal. A partly filled 4f shell has several states in r²SCAN, and a calculation can end in one that is up to 0.1 eV per atom above the lowest.", "Plain r²SCAN's moments in the antiferromagnetic metals that we tested were about right where the measured ones are large, but 1 to 2 μB too high where those are about 2 μB or less. Plain r²SCAN also gives moments, small or large, to many metals that have no magnetic order.", "The moment on Ce is the spin alone, without the orbital moment, which opposes the spin and is usually larger."], "caution": "Some of these results are doubtful; see the notes after them.", "values": {"magnetic_order": "antiferromagnetic", "kind_of_order_is_decided_in_this_method": false, "net_moment_μB_per_formula_unit": 0.0, "site_moments_μB": {"Ce": [0.76, -0.76, 0.73, -0.73], "Fe": [1.08, -1.08]}, "with_spin_orbit": {"sizes_of_spin_moments_μB": {"Ce": 0.7, "Fe": 1.04}}, "without_it_on_the_same_k_points": {"sizes_of_spin_moments_μB": {"Ce": 0.74, "Fe": 1.1}}, "list_of_orders": [{"order": "spins opposed in none of the Fe–Fe pairs at 4.08 Å, none of the Ce–Ce pairs at 4.08 Å, none at 5.63 Å, all at 5.90 Å and all of the Ce–Fe pairs at 3.16 Å (0.5 μB on Fe)", "energy_meV_per_magnetic_atom": -2.0}, {"order": "the ground state's order (spins opposed in half of the Fe–Fe pairs at 4.08 Å, half of the Ce–Ce pairs at 4.08 Å, half at 5.63 Å, half at 5.90 Å and 3/4 of the Ce–Fe pairs at 3.16 Å)", "energy_meV_per_magnetic_atom": -1.2}, {"order": "Ce opposed to Fe (spins opposed in none of the Fe–Fe pairs at 4.08 Å, none of the Ce–Ce pairs at 4.08 Å, none at 5.63 Å, none at 5.90 Å and all of the Ce–Fe pairs at 3.16 Å) (0.5 μB on Fe)", "energy_meV_per_magnetic_atom": 0}, {"order": "Ce opposed to Fe (spins opposed in none of the Fe–Fe pairs at 4.08 Å, none of the Ce–Ce pairs at 4.08 Å, none at 5.63 Å, none at 5.90 Å and all of the Ce–Fe pairs at 3.16 Å) (0.4 μB on Fe)", "energy_meV_per_magnetic_atom": 20}]}, "structure": {"cell": {"a": 4.088, "c": 9.989}, "sites": [["Ce", "2g", 0, 0.5, 0.2432], ["Fe", "1a", 0, 0, 0], ["Ir", "1b", 0.5, 0.5, 0], ["Ir", "1c", 0.5, 0.5, 0.5], ["Ir", "1d", 0, 0, 0.5], ["Si", "2g", 0, 0.5, 0.6266], ["Si", "2g", 0, 0.5, 0.8821]], "relaxed_in": "r²SCAN", "starting_structure": "a calculated one, made by putting other elements into a structure from the Materials Project or the Crystallography Open Database and relaxing it with the learned potential PET-OMat"}, "ground_state": {"method": "r²SCAN", "program": "dft", "energy_above_hull_meV_per_atom": 0}, "notes_on_the_results": {"notes": ["By their coarse meshes of k-points, the list's energies can be several meV off.", "The magnetic order is undecided, since the lowest states are too close to rank with confidence. One of them has a net moment of 1.1 μB per formula unit, and the values are for another. Fe spins are opposed in half of the Fe–Fe pairs at 4.09 Å and in all at 5.78 Å. Ce spins are opposed in half of the Ce–Ce pairs at 4.09 Å and in half at 5.65 Å. The spins form (102) layers 1.6 Å apart, two up and two down.", "This is the lowest state found from 13 collinear starts. The list's distances and energies, per Ce or Fe atom, are from rougher runs with fewer k-points, on the structure relaxed from parallel spins. With the two compared states relaxed and with the full k-points, this state lies 2.4 meV per Ce or Fe atom below the state that parallel spins led to. The order that is lowest in the list has no final run to set against this one, so the pattern of the opposed spins is in doubt. Some spins of a parallel start turned over by themselves, so there is no relaxed parallel state to compare with. The list leaves out further states, from +6.6 up."]}}